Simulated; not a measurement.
{"formula": "SrGa2Ge2", "space_group": "P-3m1", "property": "orbital make-up of the electronic states", "method": {"name": "r²SCAN, with Löwdin's projections of the states", "program": "our DFT code", "known_error": "In our tests on 61 crystals, our DFT code and VASP agreed within 0.05 eV on a centre and 1 point on a share nine times in ten, but another choice of orbitals often changes a share by 10 to 60% of itself, and typically moves a centre by 0.1 eV, or by 0.3 for an early metal's d and 0.7 for a metal's p."}, "notes": ["Our DFT code projects the states on free atoms' orbitals, made orthogonal by Löwdin's method, and our own script averages over energy, so counts and shares are approximate.", "A shell's centre is the mean energy of the middle 80% of its filled states, over all its element's atoms, and its marks are the means around their 10% and 90% points. Its count includes its share of the bonds, so a formally empty shell has one too.", "Energies are from the Fermi level, and states are counted down to −17 eV. A shell may have gaps between its marks, so its centre is a mean and needn't be a level. Weight in a distant band can pull a mark far out, and the centre too.", "Densities of states are of both spins, and are converged to about 5%, except beside narrow peaks and in dips. Those at the Fermi level are averaged over about 0.1 eV, so beside a steep edge they take in its tail.", "The rest of the states lies in shells that aren't named, such as most elements' outer s, or in no orbital, as between the atoms. Most metals' empty p shells aren't projected on, so their neighbours' counts and shares take in part of that weight.", "The empty d shell of Sr is projected on for the shares, and not for the counts.", "The d shell of Sr is wide enough to take in part of the neighbours' states, so its weight at the Fermi level can be too high."], "structure": {"cell": {"a": 4.241, "c": 7.452}, "sites": [["Sr", "1a", 0, 0, 0], ["Ga", "2d", "1/3", "2/3", 0.3652], ["Ge", "2d", "1/3", "2/3", 0.7261]], "relaxed_in": "r²SCAN", "starting_structure": "a calculated one from the Alexandria database"}, "values": {"filled_shells": {"Ga 4s": {"electrons_per_atom": 1.1, "centre_eV": -6.96, "lower_mark_eV": -10.9, "upper_mark_eV": -3.5}, "Ga 4p": {"electrons_per_atom": 1.9, "centre_eV": -4.35, "lower_mark_eV": -9.8, "upper_mark_eV": -1.3}, "Ge 4s": {"electrons_per_atom": 1.4, "centre_eV": -8.58, "lower_mark_eV": -10.9, "upper_mark_eV": -4.2}, "Ge 4p": {"electrons_per_atom": 3.3, "centre_eV": -2.78, "lower_mark_eV": -6.5, "upper_mark_eV": -0.8}}, "states_at_the_fermi_level_per_eV_per_atom": 0.14, "mean_states_per_eV_per_atom_in_ranges_from_the_fermi_level": {"−1.5 to 0 eV": 0.36, "−0.3 to 0 eV": 0.13, "0 to 0.3 eV": 0.15, "0 to 1.5 eV": 0.28}, "shares_at_the_fermi_level_percent": {"Ge 4p": 46, "Ga 4p": 17, "Ga 4s": 15, "Sr 4d": 13, "Ge 4s": 4, "the rest": 4}, "states_at_the_fermi_level_per_eV_per_atom_of_its_element": {"Sr 4d": 0.097, "Ga 4s": 0.055, "Ga 4p": 0.06, "Ge 4s": 0.015, "Ge 4p": 0.17}}, "ground_state": {"method": "r²SCAN", "program": "our DFT code", "energy_above_hull_meV_per_atom": 36, "magnetic_order": "none"}, "notes_on_the_results": {"notes": ["Within 1.5 eV of the Fermi level the density of states, per eV and atom and averaged over about 0.1 eV, is highest (0.66) at −1.35 eV. It stays above half of that from −2.43 to −0.78 eV, which reaches beyond those 1.5 eV. Within 1.5 eV of the Fermi level it is lowest (0.12) at −0.05 eV."]}, "run_times": {"this_property": ["Our DFT code, r²SCAN single point with density of states, 2 runs (5 atoms, 500 k-points, 2,916-point k-mesh for the density of states): 40 to 58 s each on 4 vCPUs (Intel Xeon).", "Of these, the runs added for the analysis of the shells (methods run: r²SCAN) used 3.9 vCPU-minutes.", "Of these, the runs added for the analysis of the Fermi level (methods run: r²SCAN) used 2.7 vCPU-minutes.", "A calculation may also rest on runs that weren't added for it."]}}